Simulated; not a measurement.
{"formula": "K14ZnGe16", "space_group": "Pmn2_1", "property": "orbital make-up of the electronic states", "method": {"name": "r²SCAN, with Löwdin's projections of the states", "program": "our DFT code", "known_error": "In our tests on 61 crystals, our DFT code and VASP agreed within 0.05 eV on a centre and 1 point on a share nine times in ten, but another choice of orbitals often changes a share by 10 to 60% of itself, and typically moves a centre by 0.1 eV, or by 0.3 for an early metal's d and 0.7 for a metal's p."}, "notes": ["Our DFT code projects the states on free atoms' orbitals, made orthogonal by Löwdin's method, and our own script averages over energy, so counts and shares are approximate.", "A shell's centre is the mean energy of the middle 80% of its filled states, over all its element's atoms, and its marks are the means around their 10% and 90% points. Its count includes its share of the bonds, so a formally empty shell has one too.", "In our tests against measurement (in arXiv:1505.05245 and arXiv:2007.11150), r²SCAN put the d states of Zn and Cd 1.6 to 3.2 eV too high.", "Energies are from the valence-band top, and states are counted down to −17 eV. A shell may have gaps between its marks, so its centre is a mean and needn't be a level. Weight in a distant band can pull a mark far out, and the centre too.", "The shares of the highest filled and the lowest empty state are means over any states that are degenerate with them. Those within 0.3 eV can differ, since a flatter band nearby can outweigh that state.", "The rest of the states lies in shells that aren't named, such as most elements' outer s, or in no orbital, as between the atoms. Most metals' empty p shells aren't projected on, so their neighbours' counts and shares take in part of that weight.", "The remaining notes are on the crystal's structure and ground state.", "The gap in r²SCAN is typically 20 to 30% too narrow, by our tests."], "values": {"filled_shells": {"K 3p": {"electrons_per_atom": 6.0, "centre_eV": -14.81, "lower_mark_eV": -15.1, "upper_mark_eV": -14.5}, "Zn 3d": {"electrons_per_atom": 10.0, "centre_eV": -7.24, "lower_mark_eV": -7.7, "upper_mark_eV": -6.6}, "Ge 4s": {"electrons_per_atom": 1.6, "centre_eV": -7.04, "lower_mark_eV": -11.2, "upper_mark_eV": -3.3}, "Ge 4p": {"electrons_per_atom": 3.0, "centre_eV": -1.69, "lower_mark_eV": -7.2, "upper_mark_eV": -0.3}}, "shares_within_0.3_eV_of_the_valence_band_top_percent": {"Ge 4p": 93, "Ge 4s": 1, "the rest": 6}, "shares_within_0.3_eV_of_the_conduction_band_bottom_percent": {"Ge 4p": 72, "Ge 4s": 4, "the rest": 24}, "shares_of_the_highest_filled_state_percent": {"Ge 4p": 95, "Ge 4s": 1, "the rest": 4}, "shares_of_the_lowest_empty_state_percent": {"Ge 4p": 68, "Ge 4s": 5, "the rest": 26}}, "structure": {"cell": {"a": 20.135, "b": 7.074, "c": 14.062}, "sites": [["K", "2a", 0, 0.0782, 0], ["K", "2a", 0, 0.9095, 0.7194], ["K", "4b", 0.0902, 0.9537, 0.3987], ["K", "4b", 0.119, 0.5251, 0.8735], ["K", "4b", 0.143, 0.9231, 0.1391], ["K", "4b", 0.155, 0.1968, 0.643], ["K", "4b", 0.1564, 0.4465, 0.3218], ["K", "4b", 0.2493, 0.3449, 0.0519], ["Zn", "2a", 0, 0.4655, 0.3944], ["Ge", "2a", 0, 0.2427, 0.5376], ["Ge", "2a", 0, 0.27, 0.2357], ["Ge", "2a", 0, 0.4372, 0.6845], ["Ge", "2a", 0, 0.6551, 0.2372], ["Ge", "4b", 0.0645, 0.4667, 0.1146], ["Ge", "4b", 0.0657, 0.5675, 0.5458], ["Ge", "4b", 0.14, 0.0223, 0.8786], ["Ge", "4b", 0.2188, 0.8412, 0.7688], ["Ge", "4b", 0.2448, 0.8655, 0.9458], ["Ge", "4b", 0.2466, 0.8417, 0.3373]], "relaxed_in": "r²SCAN", "starting_structure": "a measured one from the Crystallography Open Database"}, "ground_state": {"method": "r²SCAN", "program": "our DFT code", "energy_above_hull_meV_per_atom": 4, "magnetic_order": "none"}, "notes_on_the_results": {"notes": ["The highest energy at which K 3p holds most of the states is −14.40 eV, and the next band begins 2.75 eV above that."]}, "run_times": {"this_property": ["Our DFT code, r²SCAN single point with density of states (62 atoms, 36 k-points, 96-point k-mesh for the density of states): 36 min on 16 vCPUs (Intel Xeon)."]}}